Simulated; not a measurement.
{"formula": "ScHfGa2", "space_group": "P4/mmm", "property": "magnetic ground state among collinear orders", "method": {"name": "r²SCAN", "program": "dft", "known_error": "On metals with no moment on V to Ni or in an f shell in our tests, it told rightly whether a magnet has a net moment or is an antiferromagnet in 4 of 7, gave moments to 7 of 18 that have no magnetic order, and made weak magnets' moments several times too large. Its competing phases and elements may have used any of our builds. Put on one zero, their energies agreed within 0.13 meV per atom in nine of ten, but about one magnetic run in fifty ended in another state."}, "notes": ["The moments are spins alone, and a site's is that within a sphere whose radius is about 0.4 of its atom's shortest bond.", "The values with spin–orbit coupling rest on a further run, with no atom moved and the spins started along c. All the others leave it out.", "The polarisation is averaged over about 0.1 eV.", "r²SCAN can give a metal moments that are too large, or that the real one lacks, and can choose the wrong order."], "caution": "Some of these results are doubtful; see the notes after them.", "values": {"magnetic_order": "ferromagnetic", "kind_of_order_is_decided_in_this_method": false, "net_moment_μB_per_formula_unit": 0.41, "magnetisation_T": 0.065, "site_moments_μB": {"Sc": 0.32}, "spin_polarisation_at_fermi_level_percent": 26, "with_spin_orbit": {"sizes_of_spin_moments_μB": {"Sc": 0.31}, "net_spin_moment_μB_per_formula_unit": 0.37}, "without_it_on_the_same_k_points": {"sizes_of_spin_moments_μB": {"Sc": 0.31}, "net_spin_moment_μB_per_formula_unit": 0.37}, "list_of_orders": [{"order": "parallel spins", "energy_meV_per_magnetic_atom": 0}, {"order": "spins opposed in none of the Sc–Sc pairs at 3.02 Å, none at 4.27 Å and all at 8.04 Å", "energy_meV_per_magnetic_atom": 0.9}, {"order": "spins opposed in half of the Sc–Sc pairs at 3.02 Å, all at 4.27 Å and none at 8.04 Å", "energy_meV_per_magnetic_atom": 8.8}, {"order": "spins opposed in half of the Sc–Sc pairs at 3.02 Å, all at 4.27 Å and all at 8.04 Å", "energy_meV_per_magnetic_atom": 10.0}]}, "structure": {"cell": {"a": 3.015, "c": 8.044}, "sites": [["Sc", "1a", 0, 0, 0], ["Hf", "1b", 0, 0, 0.5], ["Ga", "2h", 0.5, 0.5, 0.2515]], "relaxed_in": "r²SCAN", "starting_structure": "a calculated one from the Alexandria database"}, "ground_state": {"method": "r²SCAN", "program": "dft", "energy_above_hull_meV_per_atom": 108}, "notes_on_the_results": {"notes": ["By their coarse meshes of k-points, the list's energies can be several meV off.", "The magnetic order is undecided, since the lowest states are too close to rank with confidence. One of them has opposed spins and no net moment, and the values are for another.", "This is the lowest state found from eight collinear starts. The list's distances and energies, per Sc, are from rougher runs with fewer k-points, on the structure relaxed from parallel spins. With the full k-points, and relaxed only where that promised a gain, the best other state lies 0.3 meV per Sc higher. The list leaves out further states, from +26 up."]}}